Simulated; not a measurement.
{"formula": "Ti3B4", "space_group": "Immm", "property": "Bader charges", "method": {"name": "r²SCAN, with Bader's analysis of the density", "program": "our DFT code", "known_error": "In our tests on over 100 crystals, our DFT code's and VASP's mean charges of an element differed by 0.01 e in the median, and by about 0.3 e at most, in perchlorates, where our DFT code's match a calculation with all the electrons."}, "notes": ["Sites are numbered by element in the order of the structure's list, and are given only where an element's atoms differ by 0.05 e or more.", "A Bader charge is not an oxidation state: in a salt it's usually smaller, and in an alloy it also counts how the atoms share the space.", "Our own script averages the atoms' charges, and gives any maximum of the density on a bond between two like atoms of a non-metal or metalloid to those atoms.", "Electrons between the atoms, as in an electride, count as an atom's unless the density has a maximum there."], "values": {"mean_charges_e": {"Ti": 1.39, "B": -1.04}, "charges_of_unlike_sites_e": {"Ti1": 1.55, "Ti2": 1.31, "B1": -0.85, "B2": -1.24}, "mean_basin_volumes_Å3": {"Ti": 9.3, "B": 10.0}}, "structure": {"cell": {"a": 3.032, "b": 3.258, "c": 13.72}, "sites": [["Ti", "2a", 0, 0, 0], ["Ti", "4j", 0.5, 0, 0.1852], ["B", "4i", 0, 0, 0.4356], ["B", "4j", 0.5, 0, 0.3682]], "relaxed_in": "r²SCAN", "starting_structure": "a calculated one from the Materials Project"}, "ground_state": {"method": "r²SCAN", "program": "our DFT code", "energy_above_hull_meV_per_atom": 0, "magnetic_order": "none"}, "run_times": {"this_property": ["Our DFT code, r²SCAN single point with Bader charges (7 atoms, 1,280 k-points): 11 s on 4 vCPUs (AMD EPYC)."]}}